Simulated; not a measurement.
{"formula": "MgB2C2", "space_group": "Cmce", "property": "band gap under pressure", "method": {"name": "r²SCAN, from cells of slightly less and more volume with the shape and atoms relaxed, at 0 K", "program": "dft", "known_error": "In our tests of r²SCAN on nine mostly stiff crystals without moments, the gap's dE/d ln V was on average 1.0 eV from the measured one and its dE/dP 7 meV per GPa, though a soft crystal's error per GPa can be many times that."}, "notes": ["The remaining notes are on the crystal's structure and ground state.", "The gap in r²SCAN is typically 20 to 30% too narrow, by our tests."], "caution": "Some of these results are doubtful; see the notes after them.", "values": {"gap_slope_with_pressure_meV_per_GPa": null, "gap_slope_with_log_volume_eV": null, "least_direct_gap_slope_with_log_volume_eV": -0.53, "hydrostatic_bulk_modulus_GPa": 144}, "structure": {"cell": {"a": 10.881, "b": 9.429, "c": 7.413}, "sites": [["Mg", "8d", 0.1523, 0, 0], ["Mg", "8f", 0, 0.221, 0.4893], ["B", "8e", 0.25, 0.0941, 0.25], ["B", "8f", 0, 0.0883, 0.2242], ["B", "16g", 0.1278, 0.1592, 0.7448], ["C", "8e", 0.25, 0.4267, 0.25], ["C", "8f", 0, 0.0795, 0.7696], ["C", "16g", 0.1245, 0.1746, 0.2238]], "relaxed_in": "r²SCAN", "starting_structure": "a calculated one from the Materials Project"}, "ground_state": {"method": "r²SCAN", "program": "dft", "energy_above_hull_meV_per_atom": 0, "band_gap_eV": 1.3, "magnetic_order": "none"}, "notes_on_the_results": {"notes": ["With 2% less and more volume (steps of 0.02 in ln V), and the shape and atoms relaxed, the pressure changes by +2.99 and −2.78 GPa, which is a bulk modulus of 144 GPa. Each 1% of volume changes a by 0.19%, b by 0.19% and c by 0.63%.", "The r²SCAN gap changes by −6 meV when squeezed and by −5 meV when stretched. Those make no single slope. The squeezed side alone gives a dE/d ln V of 0.30 eV and the stretched side −0.26, and neither counts as a result.", "The least direct gap changes by +13 meV when squeezed and by −8 meV when stretched, so its dE/d ln V is −0.53 eV and its dE/dP is 3.7 meV per GPa. The two sides differ, so that slope is rough.", "A slope of under 1 eV in the volume is within the method's error, so even its sign is unsure."]}, "run_times": {"this_property": ["r²SCAN relaxation in a fixed cell, 6 runs (40 atoms, 96 k-points): from 14 s (2 steps) to 22 s (4 steps) on 16 vCPUs (AMD EPYC), summing to 1.8 min.", "r²SCAN single point with band energies, 3 runs (40 atoms, 32 k-points, bands at 24 k-points): 7 to 9 s each on 16 vCPUs (AMD EPYC), summing to 24 s.", "Together these used 35 vCPU-minutes."]}}